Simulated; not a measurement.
{"material": "amorphous Sn₇₁W₁₆Zn₁₃ oxide", "nominal_atomic_percent": {"O": 67.0, "Sn": 23.43, "W": 5.28, "Zn": 4.29}, "how_its_cells_were_made": "The learned potential PET-MAD-S 1.6 cooled 6 melts of about 99 atoms (starting temperature 3200 to 3600 K) at 70 to 79 K/ps, with its pressure corrected to DFT's, to 45% of their starting temperature, and then to 300 K in a few ps. VASP, in r²SCAN+rVV10 without spin, then relaxed each glass's atoms and volume at 0 K. Springs kept the hot anions from pairing. So fast a quench leaves more disorder than a real glass has, and the composition may really crystallise or unmix.", "cell": "Number 2 of 6. One cell's values scatter about the glass's.", "atoms_in_the_cell": {"O": 65, "Sn": 23, "W": 5, "Zn": 4}, "structure": {"method": "A learned potential's quench, last relaxed in r²SCAN+rVV10 by our DFT code.", "cubic_cell_side_angstrom": 10.673, "positions_angstrom": {"O": [[5.5, 10.27, 9.9], [5.39, 2.61, 9.92], [9.33, 0.48, 2.13], [1.11, 1.16, 8.07], [6.04, 6.88, 7.26], [0.52, 6.69, 4.38], [2.17, 8.64, 3.27], [0.04, 10.12, 10.45], [5.4, 7.47, 1.3], [7.79, 8.68, 8.74], [6.44, 9.14, 5.85], [6.5, 10.25, 3.48], [6.54, 5.46, 5.2], [7.79, 3.54, 0.08], [2.83, 2.76, 6.14], [3.03, 6.0, 2.35], [3.71, 10.67, 3.81], [0.23, 5.4, 1.62], [2.52, 8.64, 0.72], [8.29, 0.97, 10.18], [1.16, 3.08, 3.18], [3.42, 7.75, 5.7], [2.9, 4.91, 4.69], [4.7, 10.03, 1.68], [0.19, 1.22, 5.25], [8.65, 3.34, 5.49], [9.83, 7.69, 0.09], [8.85, 8.45, 5.92], [9.06, 5.51, 4.0], [5.24, 3.04, 7.28], [3.95, 5.26, 7.58], [6.89, 0.88, 7.65], [3.07, 0.58, 0.23], [6.52, 1.56, 1.76], [10.63, 2.51, 0.1], [10.42, 7.82, 8.26], [7.36, 4.2, 8.06], [1.99, 3.89, 8.8], [9.94, 8.22, 2.62], [1.61, 6.46, 6.95], [3.73, 1.17, 8.41], [0.33, 4.03, 6.19], [4.75, 8.22, 3.7], [4.01, 2.32, 2.41], [9.94, 5.13, 9.16], [8.9, 3.09, 2.94], [7.35, 7.65, 3.57], [2.36, 3.68, 0.79], [5.14, 0.75, 5.63], [2.7, 0.17, 6.19], [1.82, 6.39, 10.22], [7.37, 9.03, 1.11], [7.08, 6.48, 9.91], [4.66, 5.18, 0.0], [1.49, 0.35, 2.23], [0.72, 9.17, 5.89], [6.19, 4.61, 2.43], [8.91, 6.16, 6.91], [9.23, 2.48, 8.26], [4.23, 7.81, 9.52], [4.42, 9.26, 7.45], [1.96, 9.25, 8.55], [9.76, 10.55, 7.55], [6.08, 2.8, 4.55], [8.31, 6.1, 1.55]], "Sn": [[2.18, 4.57, 6.83], [8.81, 6.91, 9.05], [0.8, 4.53, 10.36], [2.52, 6.84, 4.16], [6.62, 5.14, 0.62], [7.86, 9.9, 7.18], [7.25, 7.25, 5.65], [7.38, 4.15, 3.96], [2.9, 3.97, 2.8], [4.42, 9.5, 5.41], [5.43, 1.32, 3.53], [9.32, 9.47, 1.15], [7.23, 2.39, 8.93], [0.91, 8.24, 9.86], [5.04, 1.1, 0.5], [3.61, 6.81, 0.54], [3.65, 9.95, 9.23], [10.17, 1.04, 9.27], [4.1, 7.25, 7.57], [9.24, 4.18, 7.29], [8.51, 2.05, 1.27], [10.6, 7.35, 6.27], [10.36, 3.03, 4.46]], "W": [[4.16, 1.76, 6.8], [2.85, 9.91, 2.22], [9.72, 6.4, 2.55], [6.2, 8.66, 2.63], [0.9, 0.16, 6.52]], "Zn": [[6.32, 8.43, 10.06], [3.78, 3.8, 9.63], [5.89, 4.89, 6.98], [1.57, 1.86, 1.04]]}}, "density": {"method": "The volume that VASP's r²SCAN+rVV10 gave after the learned potential's quench.", "known_error": "It was 4% from the measured density (root mean square) in 45 oxide glasses and dense films.", "g_per_cm3": 6.76}, "thermal_conductivity": {"method": "Calculated by the harmonic theory of Allen and Feldman, in r²SCAN+rVV10 without spin, by our plane-wave PAW DFT code. That relaxed the cell's atoms again at its volume, to 0.003 eV/Å, and found its force constants by perturbation theory, at 500 eV and Γ. They were interpolated to 4×4×4 wavevectors, with the long-ranged forces of the Born charges. A mode's diffusivity sums its couplings to the others by the heat flux, and we gave that sum's delta function a Gaussian's standard deviation of 1.1 meV, which is four spacings of the lower half of the modes. The modes have Bose–Einstein statistics, and the structure is frozen at every temperature. Anharmonicity, the long free paths of sound waves, any electrons' heat and a film's interfaces are left out.", "known_error": "It usually reads low, and it failed its check on films. For about 55 bulk oxide glasses at room temperature, it gave a median 0.8 of the measured value, and 0.65 to 1.1 for eight in ten. About a quarter of those were measured as diffusivities, which we multiplied by our own heat capacities. For 19 oxide and nitride films the median was 0.8 too, but that range was 0.5 to 1.6, and it predicted the changes between one laboratory's films no better than assuming none. In–Zn and In–Ga–Zn oxides read 0.45 to 0.75, and no oxide of Hf or Zr could be checked. Other temperatures are nearly unchecked, and the cold values can be much lower still, as Si₃N₄'s was at 100 K.", "at_300_k_w_per_m_k": 0.742, "along_x_y_and_z_at_300_k_w_per_m_k": [0.683, 0.807, 0.735], "by_temperature_w_per_m_k": {"100 K": 0.402, "150 K": 0.537, "200 K": 0.63, "250 K": 0.696, "300 K": 0.742, "400 K": 0.8, "500 K": 0.832, "600 K": 0.851}}, "dielectric_response": {"method": "Perturbation theory in r²SCAN+rVV10 by our DFT code, on a shifted 2×2×2 mesh, with the ions' part from the harmonic modes at Γ. One soft mode can dominate that part in a cell.", "known_error": "These weren't themselves checked against measurements. In 356 oxide cells both constants were a median 2% above those of a method in VASP, whose static constant erred by about 25% against measured oxides. That one was 1.6 to 1.8 times too high for five of nine films with much La or Zr, and only 0.4 to 0.6 of the four highest measured constants, those of Nb₂O₅, SrTa₂O₆, LaLuO₃ and a bismuth borate.", "electronic_dielectric_constant": 4.36, "static_dielectric_constant": 16.4, "mean_born_charges_e": {"O": -2.09, "Sn": 4.26, "W": 5.65, "Zn": 2.37}}, "run_times": ["r²SCAN+rVV10 relaxation, perturbation theory with a field and Allen–Feldman sums in our DFT code (97 atoms): 643 s on 16 vCPUs (AMD EPYC)."]}